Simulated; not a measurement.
{"formula": "Mn3Au7", "space_group": "C2/m", "property": "altermagnetism and spin splitting", "method": {"name": "r²SCAN", "program": "dft", "known_error": "Its classing of a given order agreed with a second analysis for all 137 antiferromagnets in our tests, so it is as sure as the calculated order and structure."}, "notes": ["The values leave out spin–orbit coupling.", "The remaining notes are on the crystal's structure and ground state.", "r²SCAN can give a metal moments that are too large, or that the real one lacks, and can choose the wrong order."], "structure": {"cell": {"a": 14.741, "b": 4.106, "c": 5.753, "beta": 103.84}, "sites": [["Mn", "2a", 0, 0, 0], ["Mn", "4i", 0.1992, 0, 0.6118], ["Au", "2c", 0, 0, 0.5], ["Au", "4i", 0.2019, 0, 0.1184], ["Au", "4i", 0.3955, 0, 0.6898], ["Au", "4i", 0.4019, 0, 0.1939]], "relaxed_in": "r²SCAN", "starting_structure": "a calculated one from the Alexandria database"}, "values": {"is_altermagnet": false, "largest_spin_moment_within_a_sphere_μB": 4.36}, "ground_state": {"method": "r²SCAN", "program": "dft", "energy_above_hull_meV_per_atom": 44, "magnetic_order": "antiferromagnetic"}, "notes_on_the_results": {"notes": ["In the calculated order, spins are opposed in all of the Mn2–Mn2 pairs at 3.01 Å and in all of the Mn1–Mn2 pairs at 4.01 Å. An element's sites are numbered as they come in the structure. The real crystal's pattern can be another.", "It isn't an altermagnet, since a translation takes one spin's atoms to the other's, which makes the two spins' bands the same at every k-point. None of the orders that were searched is one."]}}